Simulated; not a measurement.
{"formula": "Cd4Te3Se", "space_group": "R3m", "property": "point defect", "of": {"defect": "In on Cd's site", "site": ["Cd", "3a", 0, 0, 0.7424]}, "method": {"name": "HSE06 supercell at one k-point, with the atoms held where r²SCAN+rVV10 left them after a search in PBEsol, and corrected for its size", "program": "VASP 6.6.1, with our DFT code for the band gap and the permittivities, and pydefect 0.10.1 for the correction", "known_error": "Twenty donors' levels were 0.13 eV from measured ones on average, but the eight deeper than 0.1 eV were 0.3 off and the worst 1.2."}, "notes": ["Only the nearest neighbours are listed, so longer bonds may be left out.", "A shallow level's depth isn't the hybrid's own, since the model takes its mass and permittivity from the study in r²SCAN.", "The remaining notes are on the crystal's structure and ground state.", "Without spin–orbit coupling, a narrow gap in r²SCAN+rVV10 of a compound of Sb, Te, Hg or Tl can be too wide as well as too narrow.", "With spin–orbit coupling a gap in r²SCAN+rVV10 is usually too narrow, so it needn't be nearer the real one than the gap without."], "caution": "Some of these results are doubtful; see the notes after them.", "values": {"host_band_gap_eV": 1.19, "stable_charges": [1, 0], "transition_levels": [{"charges": "+1/0", "above_valence_band_eV": 1.18, "below_conduction_band_eV": 0.01, "kind": "shallow donor"}]}, "structure": {"cell": {"a": 4.536, "c": 44.43}, "sites": [["Cd", "3a", 0, 0, 0], ["Cd", "3a", 0, 0, 0.2473], ["Cd", "3a", 0, 0, 0.4948], ["Cd", "3a", 0, 0, 0.7424], ["Te", "3a", 0, 0, 0.184], ["Te", "3a", 0, 0, 0.4315], ["Te", "3a", 0, 0, 0.9364], ["Se", "3a", 0, 0, 0.6829]], "relaxed_in": "r²SCAN+rVV10", "starting_structure": "a calculated one from the Alexandria database"}, "ground_state": {"method": "r²SCAN+rVV10", "program": "our DFT code", "energy_above_hull_meV_per_atom": 14, "magnetic_order": "none"}, "notes_on_the_results": {"notes": ["Charges from +1 to −1 were calculated, in a supercell of 56 atoms whose images lie 12.0 Å apart. There, at one mean-value k-point, away from Γ, VASP relaxed eleven defect structures with PBEsol, and then, with r²SCAN+rVV10, the best at each charge that the defect held. A relaxation stops, often at its first step in the second functional, once it is predicted to gain under 4 meV more in the first or 8 meV in the second, and that gain is counted. One that runs out of steps may have up to 50 meV left. The size correction (after Kumagai and Oba) uses a static permittivity of 10.5 to 10.6 by axis. Of three sites it is on the one that is lowest at a charge of +1, by 0.04 and 0.14 eV in PBEsol. Its other charges were started only there, and on another site its levels may differ. Of the four sites that Cd has, only three were calculated.", "VASP then ran HSE06 on two of the defect's structures and on the perfect cell, with the atoms held. Those are the states that were stable in r²SCAN or might become so, and the hybrid hasn't tested any other charge. The valence-band top is the perfect cell's highest level, moved by r²SCAN's step from its k-point to the true top, and the gap of 1.2 eV is HSE06's by our DFT code. These values leave out spin–orbit coupling, which narrows the ground state's gap by 0.26 eV.", "As the Fermi level rises through the gap, the defect's charge goes from +1 to 0. (+1/0) is shallow: no deeper state of its electron was found, and a hydrogen-like model with a calculated band mass of 0.12 free-electron masses binds it by roughly 0.014 eV. No negative state was found to be stable in the gap.", "Counting from the valence-band top, the study from r²SCAN+rVV10's energies, in the same gap, has (+1/0) shallow, about 0.014 eV from the conduction-band bottom by a hydrogen-like model.", "At a charge of +1, it has 1 Se at 2.61 Å and 3 Te at 2.78 Å, where Cd had 1 Se at 2.64 Å and 3 Te at 2.80 Å.", "In HSE06 some of the charge is in a band at a charge of 0, so that state is left out.", "At a charge of −1 the extra electrons spread widely from each of the search's usual starting structures that settled in PBEsol, whose conduction band lies too low. So four distorted starting structures were relaxed again at a k-point where that band lies 0.48 eV higher. The lowest structure that kept those electrons localised was relaxed in r²SCAN+rVV10 at the usual k-point, and kept them there too.", "These further numbers aren't settled. A state at a charge of 0 isn't counted, since some of the charge is in a band. If it is counted, then by HSE06's own states, at +1 and 0, (+1/0) lies 0.71 eV inside the conduction band. The energy of so spread an electron depends on the cell. At its one k-point, the perfect crystal's lowest empty level lies 0.95 eV above the conduction-band bottom, and the electron gains up to 0.07 eV by exchange with itself.", "The remaining notes are on the crystal's structure and ground state.", "Another structure of this formula, one from the Materials Project in space group Pmm2, lies 6 meV per atom below the crystal."]}, "run_times": {"this_property": ["Our DFT code, r²SCAN single point, 2 runs (8 atoms): 11 s (49 k-points) and 16 s (128 k-points) on 4 vCPUs (AMD EPYC).", "Our DFT code, r²SCAN single point with band energies, 3 runs (8 atoms, 100 k-points): from 12 s (bands at 3 k-points) to 24 s (bands at 59 k-points) on 4 vCPUs, summing to 59 s.", "Our DFT code, HSE06 single point (8 atoms, 100 k-points): 95 s on 16 vCPUs (AMD EPYC).", "Our DFT code, r²SCAN DFPT Γ-point phonons, permittivity and Born charges with their ground state (8 atoms, 100 k-points, 675-point k-mesh for the density and further k-points of its own for the field's response): 1.9 min on 16 vCPUs (AMD EPYC).", "pydefect, finite-size charge corrections, 15 runs: 2 to 4 s each on 4 vCPUs, summing to 39 s.", "Its runs, timed or not, include those on the perfect crystal, and the semilocal search for the defect's structures."]}}